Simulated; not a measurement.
{"formula": "BaCuGaF6", "space_group": "C2", "property": "band gap under pressure", "method": {"name": "r²SCAN, from cells of slightly less and more volume with the shape and atoms relaxed, at 0 K", "program": "dft", "known_error": "In our tests of r²SCAN on nine mostly stiff crystals without moments, the gap's dE/d ln V was on average 1.0 eV from the measured one and its dE/dP 7 meV per GPa, though a soft crystal's error per GPa can be many times that."}, "notes": ["The remaining notes are on the crystal's structure and ground state.", "r²SCAN puts Cu's and Ag's filled d levels too high, so such a compound's gap is typically 1 to 2 eV too narrow, and can close."], "caution": "Some of these results are doubtful; see the notes after them.", "values": {"gap_slope_with_pressure_meV_per_GPa": null, "gap_slope_with_log_volume_eV": null, "least_direct_gap_slope_with_log_volume_eV": null, "hydrostatic_bulk_modulus_GPa": 47.9}, "structure": {"cell": {"a": 5.566, "b": 9.66, "c": 5.245, "beta": 92.63}, "sites": [["Ba", "2a", 0, 0, 0], ["Cu", "2b", 0, 0.3341, 0.5], ["Ga", "2b", 0, 0.678, 0.5], ["F", "4c", 0.1785, 0.543, 0.3359], ["F", "4c", 0.1846, 0.821, 0.3366], ["F", "4c", 0.2258, 0.693, 0.7764]], "relaxed_in": "r²SCAN", "starting_structure": "a calculated one from the Alexandria database"}, "ground_state": {"method": "r²SCAN", "program": "dft", "energy_above_hull_meV_per_atom": 127, "band_gap_eV": 1.78, "magnetic_order": "none"}, "notes_on_the_results": {"notes": ["With 2% less and more volume (steps of 0.02 in ln V), and the shape and atoms relaxed, the pressure changes by +1.00 and −0.92 GPa, which is a bulk modulus of 47.9 GPa. Each 1% of volume changes a by −0.05%, b by 0.50% and c by 0.55%, and the angles too.", "The r²SCAN gap changes by +37 meV when squeezed and by −29 meV when stretched. Those make no single slope. The squeezed side alone gives a dE/d ln V of −1.86 eV and the stretched side −1.43, and neither counts as a result.", "The least direct gap changes by +46 meV when squeezed and by −36 meV when stretched. Those make no single slope. The squeezed side alone gives a dE/d ln V of −2.28 eV and the stretched side −1.79, and neither counts as a result.", "A small strain leads to a lower energy, so the structure may be unstable, and these results are for it with its symmetry kept."]}, "run_times": {"this_property": ["r²SCAN relaxation in a fixed cell, 9 runs (9 atoms, 300 k-points): from 12 s (1 step) to 25 s (5 steps) on 16 vCPUs (AMD EPYC), summing to 2.8 min.", "r²SCAN single point with band energies, 3 runs (9 atoms, 64 k-points, bands at 45 k-points): 12 to 14 s each on 4 vCPUs (AMD EPYC), summing to 40 s.", "Together these used 47 vCPU-minutes."]}}